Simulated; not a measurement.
{"property": "how strain changes a hop's barrier", "host": "hcp Ti", "formula": "Ti", "defect": "Si on a site of Ti paired with a vacancy of Ti", "symbol": "Si_Ti–v_Ti", "method": "Plane-wave PAW DFT, in a supercell of 96 sites with 4×4×3 k-points, Methfessel–Paxton smearing of 0.2 eV and the defect's own symmetry, at 0 K and without vibrations, dispersion or spin–orbit coupling. The starts are the lowest form and the highest saddle of the lowest path for long-range travel that a search with elastic bands had found in r²SCAN, without strain and with an older build. That path keeps the vacancy within 4.2 Å of the guest. PBEsol relaxed the atoms to 0.005 eV/Å without strain, and to 0.01 at each strain of the series. The saddle, to twice those forces, came from a minimum-mode search on 2×2×2 k-points that tested its curvature and order once but not its ends, and was mostly followed by relaxations across that mode and our own Newton steps along it. r²SCAN and RPBE each moved the atoms again, without strain. Each method has its own lattice and elastic constants, and its cutoff's middle is 390 eV in PBEsol, 450 eV in r²SCAN and 390 eV in RPBE. Each relaxed cell was searched for lower electronic states of that symmetry. A strained one starts from the unstrained structure and magnetic order, so another form may come lower under strain. Dipoles come from the stress less the perfect supercell's, averaged over the defect's own symmetry.", "known_error": "This kind missed its check against measurements. The main methods missed five measured migration volumes, all small and four of them in metals, by 93% of their mean size on average, and one in its sign. PBEsol came within 15% on average of ten activation volumes of diffusion in Cu, Ag, Au and Al, but those are mostly the vacancy's formation. Five interstitials' anisotropies at rest in bcc metals came within 4% on average, though four were measured only as one range. No compound or saddle's anisotropy was checked. The k-mesh suits the barrier and the migration volume, in which its error mostly cancels, but is coarse for each state's own relaxation volume and dipole. ", "definitions": "Strain and stress are positive in tension. The conventional cell's a lies along x and its b in the plane of x and y, and tensors are listed as xx, yy, zz, yz, xz and xy. The elastic dipole is minus the formation energy's slope in the strain, with the atoms' chemical potentials fixed. The relaxation volume is that energy's slope in the pressure, where 1 Å³ is 6.24 meV/GPa. It's the crystal's change of volume at a fixed number of sites. An atom's listed neighbours are only its nearest, and may leave out bonds that are over about a tenth longer. So these volumes and the series leave out the new site that a vacancy's atom may take elsewhere, which its formation volume and enthalpy would include. The barrier is the saddle's energy over the lowest form's, which needn't lie beside it, and leaves out the defect's formation. The migration dipole is the saddle's less the mean over the lowest form's orientations, and a positive migration volume means that pressure raises the barrier. Under biaxial strain the crystal is a film on the named plane with a free face, and under uniaxial stress a bar along the named direction with free sides, both by linear elasticity. Slopes are for the printed orientation under each equivalent plane or direction. The series takes at each sign the one that lowers the energy most, as if the defect could turn, and does so for the form and the saddle separately, so it gives the easiest copy of this hop, which needn't be enough for long-range travel. The barrier's slopes hold only while a strain splits the lowest form's orientations by less than kT.", "notes": ["In this host the slopes under biaxial strain or uniaxial stress may depend on the k-mesh. In three of eight repeats on a finer k-mesh in non-cubic metals, a single defect's slope under biaxial strain or uniaxial stress moved by 12 to 17%, while its volume held.", "Another form lay within 0.15 eV of the lowest, and could fall below it under strain.", "Without strain, one such path runs only within one plane, or any equivalent one, and the search found none as low that spreads further."], "host_crystal": {"space_group": "P6_3/mmc", "a_b_c_Å": {"PBEsol": [2.901, 2.901, 4.589], "r²SCAN": [2.935, 2.935, 4.637], "RPBE": [2.967, 2.967, 4.695]}, "volume_per_atom_Å3": {"PBEsol": 16.72, "r²SCAN": 17.3, "RPBE": 17.89}, "bulk_modulus_GPa": {"PBEsol": 120, "r²SCAN": 118, "RPBE": 106}, "elastic_constants_in_PBEsol_GPa": {"C11": 178, "C12": 95, "C13": 82, "C33": 201, "C44": 41, "C66": 41}}, "lowest_form": {"structure_in_PBEsol": {"point_group_within_0.04_Å": "m", "in_words": "One Si has 11 Ti at 2.71 to 2.87 Å, and lies on a site of Ti, which in the perfect crystal has 12 neighbours at a mean 2.87 Å. A site of Ti, which in the perfect crystal has 12 neighbours at a mean 2.87 Å, is empty, with 11 Ti at 2.68 to 3.00 Å and 1 Si at 2.89 Å from its middle.", "nearest_atoms_Å": ["Si -0.73 0.42 -1.17", "Ti 0.62 -1.99 -1.00", "Ti 2.03 0.46 -1.00", "Ti -0.56 1.93 1.10", "Ti -1.95 -0.48 1.10", "Ti 0.70 -0.40 -3.31", "Ti -0.72 2.02 -3.39", "Ti -2.11 -0.38 -3.39", "Ti 0.73 -2.08 3.39", "Ti 2.17 0.41 3.39", "Ti -2.15 2.85 -1.10", "Ti -3.54 0.43 -1.10", "Ti -0.71 0.41 3.46", "Ti 0.72 2.90 -1.16", "Ti -2.15 -2.08 -1.16", "Ti 2.23 -2.91 1.16", "Ti 3.64 -0.47 1.16", "Ti 2.23 2.18 1.19", "Ti -0.77 -3.02 1.19"]}, "change_in_the_cell's_moment_μB": {"PBEsol": 0.0, "r²SCAN": 0.9, "RPBE": 0.0}, "guest's_moment_μB": {"PBEsol": 0.0, "r²SCAN": 0.0, "RPBE": 0.0}, "elastic_dipole_eV": {"PBEsol": [-11.0, -8.5, -10.7, -0.4, 0.7, 2.2], "r²SCAN": [-10.7, -8.1, -10.2, -0.4, 0.7, 2.2], "RPBE": [-10.1, -7.7, -10.1, -0.5, 0.9, 2.0]}, "relaxation_volume_Å3": {"PBEsol": -13.5, "r²SCAN": -13.2, "RPBE": -14.1}}, "saddle": {"structure_in_PBEsol": {"point_group_within_0.04_Å": "mm2", "in_words": "One Si lies between the sites, with 4 Ti at 2.54 to 2.68 Å. A site of Ti, which in the perfect crystal has 12 neighbours at a mean 2.87 Å, is empty, with 10 Ti at 2.70 to 2.94 Å and 1 Ti at 3.17 Å from its middle. A second has the same distances. The host's other largest moves are Ti by 0.31 Å.", "nearest_atoms_Å": ["Si -0.16 -0.09 0.00", "Ti -2.36 -1.36 0.00", "Ti 0.93 0.54 2.36", "Ti 0.93 0.54 -2.36", "Ti 2.16 1.25 0.00", "Ti -0.62 -1.99 2.15", "Ti -0.62 -1.99 -2.15", "Ti -2.04 0.46 2.15", "Ti -2.04 0.46 -2.15", "Ti 2.22 -2.02 2.24", "Ti 2.22 -2.02 -2.24", "Ti -0.64 2.93 2.24", "Ti -0.64 2.93 -2.24", "Ti 3.65 -1.17 0.00", "Ti 0.81 3.74 0.00", "Ti -2.14 3.78 0.00", "Ti 2.20 -3.74 0.00", "Ti -3.54 1.37 0.00", "Ti -0.58 -3.75 0.00"]}, "elastic_dipole_eV": {"PBEsol": [-3.3, -8.7, -11.5, 0.0, 0.0, 4.7], "r²SCAN": [-3.0, -7.9, -12.3, 0.0, 0.0, 4.3], "RPBE": [-2.9, -7.3, -10.5, 0.0, 0.0, 3.9]}, "relaxation_volume_Å3": {"PBEsol": -10.4, "r²SCAN": -10.6, "RPBE": -10.4}}, "hop": {"largest_moves_between_its_ends": "Si by (-1.5, 2.7, 0.0) Å", "barrier_eV": {"PBEsol": 1.13, "r²SCAN": 1.2, "RPBE": 1.04}, "migration_dipole_eV": {"PBEsol": [6.4, 1.0, -0.8, 0.0, 0.0, 4.7], "r²SCAN": [6.4, 1.5, -2.1, 0.0, 0.0, 4.3], "RPBE": [6.0, 1.6, -0.4, 0.0, 0.0, 3.9]}, "migration_volume_Å3": {"PBEsol": 3.1, "r²SCAN": 2.6, "RPBE": 3.7}, "slopes_of_the_barrier": {"meV_per_%_of_biaxial_strain": {"(0 0 1)": {"PBEsol": -81, "r²SCAN": -95, "RPBE": -79}}, "meV_per_%_of_strain_under_uniaxial_stress": {"[1 0 0], [1 1 0]": {"PBEsol": -61, "r²SCAN": -64, "RPBE": -55}, "[0 1 0]": {"PBEsol": 54, "r²SCAN": 38, "RPBE": 38}}}, "classical_rates_with_an_assumed_prefactor_of_1e13_per_s": {"at_400_°C": {"log10_of_hops_per_s": {"PBEsol": 4.5, "r²SCAN": 4.0, "RPBE": 5.2}, "factor_at_1_GPa_of_pressure": {"PBEsol": 0.72, "r²SCAN": 0.76, "RPBE": 0.67}, "range_of_the_methods_in_decades": 1.2}}}, "agreement_of_the_methods": "Each of the defect's volumes and slopes has 3 methods. Of the 6 that aren't close to zero, they agree on every sign, and their range is a median 15% of the largest size.", "series_in_PBEsol": {"hydrostatic_pressure": {"volume_change_%": [-1.5, 0.0, 1.5], "pressure_GPa": [1.85, 0.0, -1.74], "lowest_form": {"mean_distance_from_Si_to_its_11_nearest_Ti_Å": [2.761, 2.777, 2.792], "mean_distance_from_an_empty_site_of_Ti_to_its_neighbours_Å": [2.798, 2.818, 2.838]}, "saddle": {"mean_distance_from_Si_to_its_4_nearest_Ti_Å": [2.628, 2.64, 2.653], "mean_distance_from_an_empty_site_of_Ti_to_its_neighbours_less_any_that_has_left_its_site_Å": [2.837, 2.855, 2.872]}, "barrier_eV": [1.166, 1.132, 1.097]}, "biaxial_strain_on_(0 0 1)": {"strain_%": [-2.0, -1.0, 0.0, 1.0, 2.0], "stress_GPa": [-4.26, -2.1, 0.0, 2.02, 3.93], "volume_change_per_unit_strain": 1.18, "lowest_form": {"mean_distance_from_Si_to_its_11_nearest_Ti_Å": [2.756, 2.767, 2.777, 2.785, 2.791], "mean_distance_from_an_empty_site_of_Ti_to_its_neighbours_Å": [2.799, 2.809, 2.818, 2.826, 2.832]}, "saddle": {"mean_distance_from_Si_to_its_4_nearest_Ti_Å": [2.623, 2.631, 2.64, 2.65, 2.662], "mean_distance_from_an_empty_site_of_Ti_to_its_neighbours_less_any_that_has_left_its_site_Å": [2.836, 2.846, 2.855, 2.864, 2.871]}, "barrier_eV": [1.29, 1.211, 1.132, 1.05, 0.966]}, "uniaxial_stress_along_[1 0 0]_unless_another_is_named": {"strain_%": [-1.0, 0.0, 1.0], "stress_GPa": [-1.24, 0.0, 1.11], "volume_change_per_unit_strain": 0.34, "lowest_form": {"direction": ["[1 0 0]", null, "[1 1 0]"], "mean_distance_from_Si_to_its_11_nearest_Ti_Å": [2.774, 2.777, 2.778], "mean_distance_from_an_empty_site_of_Ti_to_its_neighbours_Å": [2.814, 2.818, 2.818]}, "saddle": {"direction": ["[0 1 0]", null, "[1 0 0]"], "mean_distance_from_Si_to_its_4_nearest_Ti_Å": [2.65, 2.64, 2.65], "mean_distance_from_an_empty_site_of_Ti_to_its_neighbours_less_any_that_has_left_its_site_Å": [2.854, 2.855, 2.859]}, "barrier_eV": [1.1, 1.132, 1.105]}}, "run_times": ["PBEsol relaxation and search for lower states of the perfect supercell, in the DFT code (96 atoms): 50 s on 32 vCPUs (AMD EPYC).", "PBEsol relaxation and search for lower states, in the DFT code (95 atoms): 659 s on 32 vCPUs (Intel Xeon).", "PBEsol relaxations and searches for lower states under strain of the perfect supercell, in the DFT code, 5 runs (96 atoms): 106 to 193 s each on 32 vCPUs (AMD EPYC).", "PBEsol relaxations and searches for lower states under strain, in the DFT code, 3 runs (95 atoms): 574 to 1,576 s each on 32 vCPUs (AMD EPYC, Intel Xeon).", "PBEsol saddle search, in the DFT code (95 atoms): 538 s on 32 vCPUs (Intel Xeon).", "PBEsol saddle search and search for lower states, in the DFT code (95 atoms): 232 s on 32 vCPUs (AMD EPYC).", "PBEsol saddle searches and searches for lower states under strain, in the DFT code, 3 runs (95 atoms): 584 to 2,917 s each on 32 vCPUs (Intel Xeon).", "r²SCAN relaxation and search for lower states of the perfect supercell, in the DFT code (96 atoms): 77 s on 32 vCPUs (AMD EPYC).", "r²SCAN relaxation and search for lower states, in the DFT code (95 atoms): 2,719 s on 32 vCPUs (AMD EPYC 9755).", "r²SCAN saddle search and search for lower states, in the DFT code (95 atoms): 926 s on 32 vCPUs (AMD EPYC).", "RPBE relaxation and search for lower states of the perfect supercell, in the DFT code (96 atoms): 51 s on 32 vCPUs (AMD EPYC).", "RPBE relaxation and search for lower states, in the DFT code (95 atoms): 807 s on 32 vCPUs (Intel Xeon).", "RPBE saddle search and search for lower states, in the DFT code (95 atoms): 518 s on 32 vCPUs (Intel Xeon)."]}